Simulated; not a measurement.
{"formula": "RbBaAsS4", "space_group": "P2_1/m", "property": "effective masses", "method": {"name": "r²SCAN+rVV10 without spin–orbit coupling or phonons, as the bare bands' conductivity masses, averaged over each edge's carriers at 300 K", "program": "The DFT code and BoltzTraP2 26.3.1", "known_error": "In our tests against HSE06 with spin–orbit coupling, r²SCAN's mean masses were 8% off for the electrons of 12 semiconductors and 13% off for the holes of nine, which were mostly too light."}, "notes": ["A carrier's mass is the harmonic mean over directions.", "The distance to the next band is the least at one k-point, among the states within 0.1 eV of the edge.", "Coordinates of k are in the reciprocal axes of the conventional cell.", "The remaining notes are on the crystal's structure and ground state.", "The gap in r²SCAN+rVV10 is typically 20 to 30% too narrow, by our tests."], "values": {"electron_mass_mₑ": 0.92, "electron_masses_by_direction_mₑ": {"along b": 0.51, "at 5° from [10−1]": 1.2, "at 24° from the normal to the bc plane": 2.2}, "electron_density_of_states_mass_mₑ": 1.1, "effective_density_of_conduction_states_at_300_K_per_cm3": 2.7e+19, "conduction_bottom_at": "zone-boundary point k = (0.5, 0, 0)", "distance_to_the_next_conduction_band_eV": 0.34, "hole_mass_mₑ": 1.1, "hole_masses_by_direction_mₑ": {"along b": 0.38, "at 3° from a": 5.3, "at 3° from the normal to the ab plane": 27}, "hole_density_of_states_mass_mₑ": 2.7, "effective_density_of_valence_states_at_300_K_per_cm3": 1.1e+20, "valence_top_at": "zone-boundary point k = (0.5, 0, 0)", "distance_to_the_next_valence_band_eV": 0.14}, "structure": {"cell": {"a": 6.714, "b": 6.849, "c": 9.3, "beta": 108.32}, "sites": [["Rb", "2e", 0.1904, 0.25, 0.4189], ["Ba", "2e", 0.2811, 0.25, 0.9633], ["As", "2e", 0.6836, 0.25, 0.7862], ["S", "2e", 0.8379, 0.25, 0.0332], ["S", "2e", 0.9042, 0.25, 0.6615], ["S", "4f", 0.517, 0.0039, 0.2627]], "relaxed_in": "r²SCAN+rVV10", "starting_structure": "a calculated one from the Alexandria database"}, "ground_state": {"method": "r²SCAN+rVV10", "program": "dft", "energy_above_hull_meV_per_atom": 0, "magnetic_order": "none"}, "run_times": {"this_property": ["r²SCAN+rVV10 single point with band energies, 5 runs (14 atoms, 24 k-points): from 9 s (bands at 48 k-points) to 27 s (bands at 320 k-points) on 16 vCPUs, summing to 75 s.", "BoltzTraP2, band interpolation and Boltzmann transport (14 atoms, 6 bands, 464 irreducible k-points): 4 s on 4 vCPUs (Intel Xeon).", "Together these used 20 vCPU-minutes."]}}